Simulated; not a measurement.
{"formula": "LaMg2PtGa", "space_group": "I4mm", "property": "optical response and colour of a metal", "method": {"name": "r²SCAN", "program": "dft", "known_error": "In our tests on 21 metals, its reflectance near 633 nm missed the measured one by 4 percentage points in the median, but by 19 to 28 in copper, TiN and AuAl₂, and in an earlier test by 38 in VN."}, "notes": ["The spectrum is that of independent particles, without local fields or spin–orbit coupling. The free electrons' damping isn't calculated, but taken as 0.1 eV. The transitions between bands are smeared by 0.1 eV, and their lifetimes, which would smooth peaks and dips, are left out.", "A reflectance is a flat surface's at normal incidence, and the colour is that of its mirror reflection in daylight. They and ε are means over polarisations. The film is free-standing and has that mean ε, and the sunlight is AM1.5G. The sphere is far smaller than the wavelength, and a value for a range is a mean over photon energy.", "r²SCAN misplaces the f levels of La, so the transitions from or to them are unreliable.", "The lowest plasmon is taken as the first energy at which ε₁ rises through zero with an ε₂ under 2, or under 5 if that zero is sharp. The strongest peak of energy loss can lie far higher. Over 8 eV ε₁ often grazes zero, so the plasmon can be many eV wide, and another zero could have counted. Its energy hasn't been tested against measurement."], "values": {"unscreened_plasma_energy_of_free_electrons_eV": 5.03, "least_unscreened_plasma_energy_over_polarisations_eV": 4.46, "polarisation_of_plasmon_and_onset": "across c", "lowest_plasmon_eV": 11.23, "interband_onset_eV": null, "reflectance_percent": {"450 nm": 56, "550 nm": 60, "633 nm": 68, "650 nm": 68}, "permittivity_at_633_nm": {"ε1": -11, "ε2": 15}, "interband_ε2": {"0.5 eV": 73, "0.75 eV": 38, "1 eV": 24, "1.25 eV": 27, "1.5 eV": 22, "2 eV": 13, "3 eV": 7.8, "5 eV": 5.7}, "plasmonic_quality_−ε1/ε2_at_633_nm": 0.74, "colour_CIELAB": {"L*": 82, "a*": 2, "b*": 5, "C*": 5}, "sunlight_absorbed_by_an_opaque_piece_percent": 34, "daylight_through_a_10_nm_film_percent": 30, "width_of_hyperbolic_range_eV": 0.0, "absorption_of_a_small_sphere_in_water_um2_per_um3": {"400 to 700 nm": 24, "700 to 1350 nm": 5.2}, "mean_interband_ε2_from_800_to_2500_nm": 33}, "structure": {"cell": {"a": 4.248, "c": 12.271}, "sites": [["La", "2a", 0, 0, 0], ["Mg", "4b", 0, 0.5, 0.2416], ["Pt", "2a", 0, 0, 0.601], ["Ga", "2a", 0, 0, 0.3928]], "relaxed_in": "r²SCAN", "starting_structure": "a calculated one from the Open Quantum Materials Database"}, "ground_state": {"method": "r²SCAN", "program": "dft", "energy_above_hull_meV_per_atom": 63, "magnetic_order": "none"}, "notes_on_the_results": {"notes": ["The free electrons' plasma energy is 5.03 eV (5.3 across c and 4.5 along c). The plasmon is given for light polarised across c, where the crystal conducts best. With the transitions between bands, the lowest plasmon lies at 11.23 eV, where that polarisation's ε₁ rises through zero and ε₂, with the free electrons' part, is 0.93.", "For light polarised across c, the ε₂ of the transitions between bands is already over 1 at 0.3 eV, the lowest energy that is looked at, so no onset is given. A clear window, in which it stays under 1 just above the plasmon, is looked for only where the plasmon lies under 5 eV.", "At 633 nm, depending on the polarisation, it reflects 70% across c and 63% along c, a contrast of 7 points.", "The absorption of a small sphere of it in water has no strong, clear peak between 0.5 and 5 eV, but rises to 83 μm² per μm³ by 5 eV. The sphere's plasmon needs ε₁ near −3.5 and a small ε₂.", "From 3.29 eV to 3.58 eV, ε₁ is negative for one polarisation and positive for another. But to count as hyperbolic it has to be larger in size than ε₂ in both, and no such range is 0.05 eV wide. Within that stretch it comes nearest at 3.40 eV, where ε is −2.8 + 8.3i across c and 1.3 + 7.6i along c."]}, "run_times": {"this_property": ["r²SCAN single point with independent-particle optics (5 atoms, 576 k-points, 82 bands, k·p interpolation between the k-points): 59 s on 4 vCPUs (AMD EPYC)."]}}